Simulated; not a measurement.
{"formula": "Cs2TlSc3F12", "space_group": "R-3m", "property": "band gap", "method": {"name": "HSE06, without phonons or spin–orbit coupling, but for the values that name the coupling", "program": "dft", "known_error": "In our tests on ten halides of Tl or Pb, HSE06 without spin–orbit coupling missed the measured gap by 0.3 eV on average, either way."}, "notes": ["HSE06's band edges were sought on its k-mesh, at points where the ground state's bands lie at or near their edges, and where its own levels pointed to a narrower gap. So a place that symmetry doesn't fix is usually taken from those bands, and is only rough.", "The change that spin–orbit coupling makes to the gap is from HSE06 made self-consistent with it.", "In our tests on five halides of Tl or Pb, HSE06's gap with the coupling was 0.4 to 1.0 eV narrower than the measured one.", "Coordinates of k are in the reciprocal axes of the conventional cell."], "structure": {"cell": {"a": 7.806, "c": 19.143}, "sites": [["Cs", "6c", 0, 0, 0.3808], ["Tl", "3a", 0, 0, 0], ["Sc", "9d", 0.5, 0, 0.5], ["F", "18h", 0.1253, 0.8747, 0.1549], ["F", "18h", 0.148, 0.852, 0.7316]], "relaxed_in": "r²SCAN", "starting_structure": "a calculated one from the Alexandria database"}, "values": {"band_gap_eV": 6.56, "gap_type": "indirect, but nearly direct", "valence_top_at": "near k = (0.14, 0.19, 1.42)", "conduction_bottom_at": "zone-boundary point k = (0, 0, 1.5)", "least_direct_gap_eV": 6.57, "least_direct_gap_at": "zone-boundary point k = (0, 0, 1.5)", "band_gap_with_spin_orbit_eV": 6.27, "least_direct_gap_with_spin_orbit_eV": 6.28}, "ground_state": {"method": "r²SCAN", "program": "dft", "energy_above_hull_meV_per_atom": 13, "band_gap_eV": 5.43, "band_gap_with_spin_orbit_eV": 5.41, "magnetic_order": "none"}, "notes_on_the_results": {"notes": ["At their nearest, the two edges' k-points lie 0.27 Å⁻¹ apart."]}, "run_times": {"this_property": ["HSE06 single point with band energies, 2 runs (18 atoms, 16 k-points): 13 s (bands at 2 k-points) and 26 s (bands at 3 k-points) on 16 vCPUs.", "HSE06+SOC single point with band energies (18 atoms, 16 k-points, bands at 2 k-points): 94 s on 32 vCPUs (Intel Xeon).", "Together these used 61 vCPU-minutes."]}}